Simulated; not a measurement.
{"formula": "CsSn2VBr8", "space_group": "P-1", "property": "refractive index and optical absorption", "method": {"name": "r²SCAN+U+rVV10 by independent particles, moved to HSE06's gap, without excitons, local fields, phonons or spin–orbit coupling", "program": "dft", "known_error": "We have no test on magnets, and in our tests on 54 other crystals with direct gaps over 1.2 eV, it missed the refractive index measured below the gap by 3% on average."}, "notes": ["In a magnet one shift for all transitions is crude, and those within an ion's own shell, which colour many such crystals, are missing.", "HSE06 can hold up moments and open a false gap in a compound that is really a metal, as many with one d electron or a mixed valence are.", "The onsets share the error of HSE06's gap. In our tests on 44 magnetic insulators of 3d metals, HSE06 missed the measured gap, mostly an edge of absorption, by 0.7 eV on average, and was usually too wide.", "Coordinates of k are in the reciprocal axes of the conventional cell.", "The remaining notes are on the crystal's structure and ground state.", "In our tests on five chlorides and bromides, the gap in r²SCAN with a U was up to 1.5 eV too narrow.", "r²SCAN+U+rVV10 can choose the wrong magnetic order, or give one to a crystal that really has none."], "caution": "The crystal's structure or ground state is in some doubt; see the notes after the results.", "structure": {"cell": {"a": 7.165, "b": 6.906, "c": 8.45, "alpha": 72.85, "beta": 88.9, "gamma": 90.33}, "sites": [["Cs", "1a", 0, 0, 0], ["Sn", "2i", 0.4439, 0.4873, 0.2589], ["V", "1g", 0, 0.5, 0.5], ["Br", "2i", 0.0578, 0.4144, 0.2218], ["Br", "2i", 0.246, 0.778, 0.4043], ["Br", "2i", 0.248, 0.2476, 0.6277], ["Br", "2i", 0.46, 0.7741, 0.9544]], "relaxed_in": "r²SCAN+U+rVV10 (U = 1 eV on V)", "starting_structure": "a calculated one from the Alexandria database"}, "values": {"refractive_index_at_long_wavelengths": 2.09, "electronic_permittivity": 4.37, "refractive_index_at_589_nm": 2.29, "refractive_index_at_589_nm_by_polarisation": {"nearly perpendicular to the ac plane": 2.14, "at 24° from c": 2.26, "at 22° from a": 2.5}, "birefringence_at_long_wavelengths": 0.114, "birefringence_at_589_nm": 0.365, "abbe_number": null, "onset_of_direct_absorption_at_1_per_μm_eV": 2.02, "onset_above_band_gap_eV": 0.17, "onset_of_direct_absorption_at_10_per_μm_eV": 4.29, "direct_absorption_at_589_nm_per_μm": 5.8, "efficiency_of_an_ideal_solar_cell_0.5_μm_thick_by_direct_absorption_percent": 17.0}, "ground_state": {"method": "r²SCAN+U+rVV10", "program": "dft", "energy_above_hull_meV_per_atom": 43, "magnetic_order": "ferromagnetic", "kind_of_order_is_decided_in_this_method": false}, "notes_on_the_results": {"notes": ["Every transition is moved up by 0.91 eV, which makes the least direct gap 2.02 eV, as in HSE06. The band gap in HSE06 is 1.85 eV, and without phonons nothing is absorbed between the two.", "The transition across r²SCAN+U+rVV10's least direct gap, at a point near k = (0.44, 0.13, −0.42), is weak: its Kane energy 2|p|²/m is 0.08 eV, as a mean over polarisations. The first transition at that point whose mean Kane energy is 1 eV or more lies 2.28 eV higher.", "Some polarisation reaches 1 per μm at 2.02 eV, and at 3.05 eV all of them do, a spread of 1.02 eV. The first polarisation lies at 6° from a and the last at 31° from c, 88° apart. In between, the strongest absorption falls back to 0.63 per μm, at 2.68 eV.", "Up to 9 eV, the mean ε₂, smoothed by 0.1 eV, has peaks of 1.0 at 2.2 eV, 0.75 at 3.5 eV and 7.9 at 5.8 eV.", "Light of 589 nm lies above the direct gap, so the index there is the real part of a complex one, which we haven't tested and which can change fast with the wavelength. The mean index doesn't rise from 656 nm to 486, where it is 2.25 and 2.14, so it has no Abbe number.", "Sunlight (AM1.5G) offers 18.2 mA/cm² above the band gap of 1.85 eV, of which a film 500 nm thick on a mirror, with no reflection at its front, absorbs 12.0 by direct transitions. With only the radiative loss of a perfect absorber with that gap, a film's efficiency would be 17.0%.", "The remaining notes are on the crystal's structure and ground state.", "The magnetic order is undecided, since the lowest states are too close to rank with confidence.", "The gap depends on the order: in r²SCAN+U+rVV10 and on the same k-points, another state, with opposed spins and no net moment, has a gap that is 0.12 eV wider."]}, "run_times": {"this_property": ["HSE06 single point with band energies (12 atoms, 3×3×3 k-mesh, bands at 10 k-points, spin-polarised): 78 s on 16 vCPUs (Intel Xeon).", "r²SCAN+U+rVV10 single point with independent-particle optics (12 atoms, 96 k-points, 48-point k-mesh for the optics, 128 bands, k·p interpolation between the k-points, spin-polarised): 76 s on 16 vCPUs (Intel Xeon).", "r²SCAN+U+rVV10 single point with independent-particle optics (12 atoms, 96 k-points, 1 k-point for the optics, 26 empty bands, spin-polarised): 1.7 min on 16 vCPUs (Intel Xeon).", "Together these used 68 vCPU-minutes."]}}